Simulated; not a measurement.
{"formula": "Ni3Sn4", "space_group": "C2/m", "property": "dilute substitutional solute", "of": {"solute": "Sb"}, "method": {"name": "r²SCAN supercell, relaxed in a fixed cell and corrected for its strain", "program": "dft", "known_error": "In pure non-magnetic metals, plain r²SCAN missed 22 measured heats of solution by 0.13 eV on average and up to 0.5, 32 changes of volume by 0.6 Å³ and up to 3.8, with transition metals' the worst, and 18 bindings with a vacancy by 0.07 eV and up to 0.2, and all three heats at saturation were 0.3 to 0.7 eV too high; no compound was checked."}, "notes": ["One atom of Sb took the place of one of Sn or Ni in a supercell of 56 atoms that repeats every 9.6 Å, and the atoms were relaxed in the fixed cell. Each of four unlike sites was calculated.", "No site between the atoms was calculated. Each relaxation kept its starting symmetry, so a lower form with less would have been missed. Zero-point motion and the entropy of vibrations are left out.", "An element's sites are numbered in the order in which the structure lists them.", "The values leave out spin–orbit coupling.", "The remaining notes are on the crystal's structure and ground state.", "r²SCAN puts grey tin, the reference for Sn, about 0.1 eV per atom too far below white tin, the metal (against the real difference in Mehl et al., arXiv:2010.07168). So a metal's formation energy can be about 0.1 eV too high for each Sn atom, as our fit to measured intermetallics also finds, with a wide scatter. That changes its energy above the hull only where elemental Sn is a competing phase."], "structure": {"cell": {"a": 12.181, "b": 4.06, "c": 5.2, "beta": 105.09}, "sites": [["Ni", "2a", 0, 0, 0], ["Ni", "4i", 0.2154, 0, 0.3362], ["Sn", "4i", 0.1722, 0, 0.8126], ["Sn", "4i", 0.4274, 0, 0.6864]], "relaxed_in": "r²SCAN", "starting_structure": "a measured one from the Crystallography Open Database"}, "values": {"replaces": "Sn", "site": ["Sn", "4i", 0.4274, 0, 0.6864], "heat_of_solution_from_its_element_eV": -0.04, "chemical_potential_of_the_replaced_atom_for_that_heat_from_its_element_eV": 0.0, "heat_of_solution_at_saturation_eV": 0.17, "change_of_volume_Å3_per_solute_atom": 0.7}, "ground_state": {"method": "r²SCAN", "program": "dft", "energy_above_hull_meV_per_atom": 7, "magnetic_order": "none"}, "notes_on_the_results": {"notes": ["Its heat of solution on Sn2 is −0.04 eV, counted from rhombohedral Sb (space group R-3m), so dissolving it gives off heat. That is for the growth of the host that favours the solute most, with a chemical potential, counted from the element at 0 K, of 0.00 eV for Sn, in equilibrium with solid NiSn. It would be 0.00 eV on Sn1, 1.67 eV on Ni1 and 2.06 eV on Ni2, in the growth that favours each. At saturation the heat on Sn2 is 0.17 eV, with chemical potentials, counted from the elements at 0 K, of −0.21 eV for Sb and 0.00 eV for Sn, in equilibrium with elemental Sn and solid Ni₄Sn₃Sb (structure by analogy). That heat depends on how stable solid Ni₄Sn₃Sb really is, for which only a predicted structure was used. The higher that is, the less dissolves.", "Relaxing moves the nearest atoms: 5 Ni by 0.03 Å inwards on average; 1 Sn by 0.02 Å outwards. By the cell's stress and the host's bulk modulus, each atom of Sb would swell the crystal by 0.7 Å³, or 4% of a mean atom's volume. No moment was put on the solute."]}, "run_times": {"this_property": ["Choice of a supercell: 3 s on 16 vCPUs (AMD EPYC).", "r²SCAN single point, 11 runs: from 24 s (7 atoms, 1,440 k-points) to 5.1 min (56 atoms, 180 k-points) on 16 vCPUs (AMD EPYC), summing to 24 min.", "r²SCAN relaxation in a fixed cell, 8 runs (56 atoms, 18 k-points): from 31 s (4 steps) to 69 s (6 steps) on 16 vCPUs (AMD EPYC), summing to 7.7 min.", "Together these used 8.4 vCPU-hours.", "Its runs, timed or not, include those on the perfect crystal, but not any shared ones behind its elements' energies and its competing phases."]}}